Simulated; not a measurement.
{"formula": "MgNiRh2", "space_group": "P4/mmm", "property": "electric field gradients and quadrupole couplings", "method": {"name": "r²SCAN", "program": "our DFT code", "known_error": "In our tests on 74 crystals, none a known magnet or with a U, 83 quadrupole couplings lay typically 10% from the measured ones, but small ones can be far off, and in four salts with nearly degenerate d orbitals Fe's Mössbauer splittings were mostly 1.6 to 3 times too large."}, "notes": ["The gradients are for atoms at rest. Vzz is the tensor's principal value of largest size. A coupling is the size of eQVzz/h, for the isotope's tabulated quadrupole moment Q (Stone, IAEA, INDC(NDS)-0833, 2021).", "The gradient at Ni is less sure than the known error says. In our repeats of gradients over 0.3 × 10²¹ V/m² that passed our other checks, our DFT code's and VASP's sizes differed by over a quarter at 17 of 48 sites of Ni and 12 of 44 of Ir, against 4% of all others.", "The gradients are those of the magnetic state, whose order, uneven filling of the orbitals or slight distortion can give a site a gradient or an asymmetry that the structure's symmetry forbids. Where it makes a site's atoms differ, the largest is given. An NQR line leaves out the hyperfine field of that order, which would split it.", "The remaining notes are on the crystal's structure and ground state.", "r²SCAN can give a metal moments that are too large, or that the real one lacks, and can choose the wrong order."], "caution": "Some of these results are doubtful; see the notes after them.", "values": {"sites": {"Mg": {"Vzz_1e21_V_per_m2": -0.27, "asymmetry": 0.0, "Vzz_axis": "along c", "isotope": "25Mg", "quadrupole_coupling_size_MHz": 1.32, "highest_NQR_line_MHz": 0.397}, "Ni": {"Vzz_1e21_V_per_m2": 1.52, "asymmetry": 0.0, "isotope": "61Ni", "quadrupole_coupling_size_MHz": 5.95, "highest_NQR_line_MHz": 2.98}, "Rh": {"Vzz_1e21_V_per_m2": -1.24, "asymmetry": 0.93}}}, "structure": {"cell": {"a": 4.177, "c": 3.055}, "sites": [["Mg", "1a", 0, 0, 0], ["Ni", "1c", 0.5, 0.5, 0], ["Rh", "2e", 0, 0.5, 0.5]], "relaxed_in": "r²SCAN", "starting_structure": "a calculated one from the Alexandria database"}, "ground_state": {"method": "r²SCAN", "program": "our DFT code", "energy_above_hull_meV_per_atom": 70, "magnetic_order": "antiferromagnetic"}, "notes_on_the_results": {"notes": ["At Ni and Rh, a coarser mesh of k-points may change the gradient by up to a quarter, or by 0.04 × 10²¹ V/m² where it is small.", "Where the asymmetry is near 1, Vzz's sign and axis say little."]}, "run_times": {"this_property": ["Our DFT code, r²SCAN single point with electric field gradients, 2 runs (8 atoms, spin-polarised): 46 s (1,694 k-points) and 98 s (3,528 k-points) on 16 vCPUs (AMD EPYC)."]}}